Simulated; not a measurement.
{"formula": "PtSi3As2", "space_group": "P1", "property": "Raman spectrum", "method": {"name": "harmonic modes at Γ, from force constants, Born charges and Raman tensors by perturbation theory in r²SCAN, with Placzek's formula for a powder's areas at 532 nm and 300 K, off resonance", "program": "The DFT code, with our own scripts for the modes, their symmetries and their areas", "known_error": "In our tests on 40 insulators, half of 110 measured Raman lines were met within 1.4%, and nine in ten within 7%; the line of largest area was the one that is measured strongest in 8 of 10 crystals (whose spectra we took from memory), and no efficiency was set against a measured one."}, "notes": ["Strongest means of largest area. Widths aren't calculated, and a narrow line may stand taller.", "Only a few kinds of bond are examined in naming a mode's motion, so it may also stretch others.", "Polar modes are given at their transverse frequencies, with only the Raman area that is scattered within about 15 cm⁻¹ of those. Their longitudinal and oblique waves scatter at other frequencies, and are left out of the lines, the total and the shares.", "Stability away from Γ wasn't calculated.", "The values leave out spin–orbit coupling."], "caution": "Some of these results are doubtful; see the notes after them.", "values": {"lines_allowed_by_symmetry": 33, "strongest_line_cm-1": 314, "strongest_line_percent_of_area": 15, "strongest_line_efficiency_1e-9_per_cm_per_sr": 8700, "total_efficiency_1e-9_per_cm_per_sr": 59000, "lines": [{"frequency_cm-1": 103, "symmetry": "A", "area_percent_of_strongest": 10, "kinetic_energy_and_motion": "Pt 73%, As 19%"}, {"frequency_cm-1": 116, "symmetry": "A", "area_percent_of_strongest": 7, "kinetic_energy_and_motion": "Pt 79%"}, {"frequency_cm-1": 123, "symmetry": "A", "area_percent_of_strongest": 12, "kinetic_energy_and_motion": "As 61%, Si 22%, Pt 17%"}, {"frequency_cm-1": 135, "symmetry": "A", "area_percent_of_strongest": 7, "kinetic_energy_and_motion": "As 55%, Pt 26%, Si 19%"}, {"frequency_cm-1": 142, "symmetry": "A", "area_percent_of_strongest": 49, "kinetic_energy_and_motion": "As 46%, Pt 40%"}, {"frequency_cm-1": 143, "symmetry": "A", "area_percent_of_strongest": 21, "kinetic_energy_and_motion": "Pt 72%, As 17%"}, {"frequency_cm-1": 151, "symmetry": "A", "area_percent_of_strongest": 3, "kinetic_energy_and_motion": "As 72%, Si 16%"}, {"frequency_cm-1": 154, "symmetry": "A", "area_percent_of_strongest": 10, "kinetic_energy_and_motion": "As 69%, Si 23%"}, {"frequency_cm-1": 172, "symmetry": "A", "area_percent_of_strongest": 26, "kinetic_energy_and_motion": "As 71%, Si 15%"}, {"frequency_cm-1": 179, "symmetry": "A", "area_percent_of_strongest": 7, "kinetic_energy_and_motion": "As 74%"}, {"frequency_cm-1": 181, "symmetry": "A", "area_percent_of_strongest": 2, "kinetic_energy_and_motion": "As 76%"}, {"frequency_cm-1": 190, "symmetry": "A", "area_percent_of_strongest": 23, "kinetic_energy_and_motion": "As 73%, Pt 16%"}, {"frequency_cm-1": 196, "symmetry": "A", "area_percent_of_strongest": 32, "kinetic_energy_and_motion": "As 67%, Pt 19%"}, {"frequency_cm-1": 209, "symmetry": "A", "area_percent_of_strongest": 10, "kinetic_energy_and_motion": "As 73%"}, {"frequency_cm-1": 219, "symmetry": "A", "area_percent_of_strongest": 16, "kinetic_energy_and_motion": "As 71%, Pt 16%"}, {"frequency_cm-1": 240, "symmetry": "A", "area_percent_of_strongest": 10, "kinetic_energy_and_motion": "Si 69%, As 23%"}, {"frequency_cm-1": 263, "symmetry": "A", "area_percent_of_strongest": 41, "kinetic_energy_and_motion": "Si 83%"}, {"frequency_cm-1": 314, "symmetry": "A", "area_percent_of_strongest": 100, "kinetic_energy_and_motion": "Si 94%; stretches Pt–Si"}, {"frequency_cm-1": 329, "symmetry": "A", "area_percent_of_strongest": 3, "kinetic_energy_and_motion": "Si 89%; stretches Pt–Si"}, {"frequency_cm-1": 341, "symmetry": "A", "area_percent_of_strongest": 3, "kinetic_energy_and_motion": "Si 85%; stretches Si–As"}, {"frequency_cm-1": 347, "symmetry": "A", "area_percent_of_strongest": 42, "kinetic_energy_and_motion": "Si 81%, As 18%; stretches Si–As"}, {"frequency_cm-1": 350, "symmetry": "A", "area_percent_of_strongest": 23, "kinetic_energy_and_motion": "Si 85%; stretches Si–As and Pt–Si"}, {"frequency_cm-1": 355, "symmetry": "A", "area_percent_of_strongest": 11, "kinetic_energy_and_motion": "Si 83%, As 16%; stretches Si–As"}, {"frequency_cm-1": 366, "symmetry": "A", "area_percent_of_strongest": 22, "kinetic_energy_and_motion": "Si 82%, As 18%; stretches Si–As"}, {"frequency_cm-1": 374, "symmetry": "A", "area_percent_of_strongest": 8, "kinetic_energy_and_motion": "Si 80%, As 20%; stretches Si–As"}, {"frequency_cm-1": 383, "symmetry": "A", "area_percent_of_strongest": 19, "kinetic_energy_and_motion": "Si 81%, As 18%; stretches Si–As"}, {"frequency_cm-1": 389, "symmetry": "A", "area_percent_of_strongest": 5, "kinetic_energy_and_motion": "Si 82%, As 17%; stretches Si–As"}, {"frequency_cm-1": 398, "symmetry": "A", "area_percent_of_strongest": 6, "kinetic_energy_and_motion": "Si 83%, As 17%; stretches Si–As"}, {"frequency_cm-1": 403, "symmetry": "A", "area_percent_of_strongest": 21, "kinetic_energy_and_motion": "Si 81%, As 19%; stretches Si–As"}, {"frequency_cm-1": 419, "symmetry": "A", "area_percent_of_strongest": 12, "kinetic_energy_and_motion": "Si 90%; stretches Si–As and Pt–Si"}, {"frequency_cm-1": 428, "symmetry": "A", "area_percent_of_strongest": 70, "kinetic_energy_and_motion": "Si 96%"}, {"frequency_cm-1": 432, "symmetry": "A", "area_percent_of_strongest": 12, "kinetic_energy_and_motion": "Si 89%; stretches Pt–Si and Si–As"}, {"frequency_cm-1": 462, "symmetry": "A", "area_percent_of_strongest": 40, "kinetic_energy_and_motion": "Si 96%; stretches Pt–Si"}], "optical_modes_by_where_symmetry_allows_them": {"Raman and infrared": "33A"}, "mean_electronic_permittivity": 18.81}, "structure": {"cell": {"a": 4.981, "b": 5.672, "c": 8.334, "alpha": 91.86, "beta": 93.25, "gamma": 108.06}, "sites": [["Pt", "1a", 0, 0, 0], ["Pt", "1a", 0.1417, 0.277, 0.428], ["Si", "1a", 0.1945, 0.7468, 0.8361], ["Si", "1a", 0.3239, 0.0518, 0.2341], ["Si", "1a", 0.4845, 0.312, 0.6563], ["Si", "1a", 0.7251, 0.6182, 0.102], ["Si", "1a", 0.8125, 0.2491, 0.1872], ["Si", "1a", 0.8188, 0.9044, 0.5021], ["As", "1a", 0.3373, 0.4081, 0.9124], ["As", "1a", 0.4394, 0.6853, 0.3144], ["As", "1a", 0.6402, 0.9866, 0.7515], ["As", "1a", 0.9402, 0.5613, 0.5942]], "relaxed_in": "r²SCAN", "starting_structure": "a calculated one from the Alexandria database"}, "ground_state": {"method": "r²SCAN", "program": "dft", "energy_above_hull_meV_per_atom": 0, "magnetic_order": "none"}, "notes_on_the_results": {"notes": ["The line at 428 cm⁻¹ is 70% as strong as the strongest, so the calculation's error could make them change places.", "In the vibration at 314 cm⁻¹, with the largest move of an atom taken as 0.1 Å, the first-order changes of length include −0.02 to +0.03 Å for Si–As (2.34 to 2.43 Å long, and changing most at 2.43) and −0.08 to +0.09 Å for Pt–Si (2.35 to 2.49 Å long, and changing most at 2.49).", "For the three strongest lines, the sites with at least 15% of the kinetic energy are: Si5 (83%) in the A line at 314 cm⁻¹; Si2 (41%) and Si5 (36%) in the A line at 428 cm⁻¹; Pt1 (31%) and As4 (17%) in the A line at 142 cm⁻¹. An element's sites are numbered in the structure's order.", "With a least direct gap of only 0.97 eV in r²SCAN, the Raman strengths are rough, and in our test a gap of 1.2 eV gave ZnO the wrong strongest line. They grow fast as a gap narrows, so any error in the gap shows in them, and a laser of 2.33 eV that is near the real gap, or above it, gives other strengths, by resonance.", "The remaining notes are on the crystal's structure and ground state.", "At its size, the gap in r²SCAN is typically 20 to 40% too narrow, by our tests, and can be under half the real one."]}, "run_times": {"this_property": ["r²SCAN DFPT Γ-point phonons, permittivity and Born charges with their ground state (12 atoms, 120 k-points, further k-points of its own for the field's response): 4.0 min on 16 vCPUs (AMD EPYC).", "r²SCAN DFPT Raman tensors and χ⁽²⁾ with their ground state (12 atoms, 60 k-points, 770-point k-mesh for the density and further k-points of its own for the field's response): 24 min on 16 vCPUs (AMD EPYC).", "Together these used 7.4 vCPU-hours."]}}